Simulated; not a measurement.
{"formula": "Ti2GeO6", "space_group": "Ibam", "property": "electric field gradients and quadrupole couplings", "method": {"name": "r²SCAN", "program": "dft", "known_error": "In our tests on 74 crystals, 83 quadrupole couplings of various elements lay typically 10% from the measured ones, and within 25% four times in five, though small ones can be far off."}, "notes": ["The gradients are for atoms at rest. Vzz is the tensor's principal value of largest size. A coupling is the size of eQVzz/h, for the isotope's tabulated quadrupole moment Q (Stone, IAEA, INDC(NDS)-0833, 2021). A site's number counts its element's sites in the structure's order.", "The remaining notes are on the crystal's structure and ground state.", "In a wide-gap oxide of Ti, V, Nb, Ta, Mo or W, the gap in r²SCAN is typically 0 to 15% below the measured edge of absorption, by our tests."], "caution": "Some of these results are doubtful; see the notes after them.", "structure": {"cell": {"a": 5.346, "b": 11.778, "c": 9.852}, "sites": [["Ti", "8j", 0.2305, 0.335, 0], ["Ge", "4a", 0, 0, 0.25], ["O", "8j", 0.0996, 0.7023, 0], ["O", "16k", 0.1903, 0.0852, 0.3502]], "relaxed_in": "r²SCAN", "starting_structure": "a calculated one from the Alexandria database"}, "values": {"sites": {"Ti": {"Vzz_1e21_V_per_m2": -1.36, "asymmetry": 0.88, "Vzz_axis": "at 56° to its shortest bond (to O)", "isotope": "49Ti", "quadrupole_coupling_size_MHz": 8.15, "highest_NQR_line_MHz": 1.6}, "Ge": {"Vzz_1e21_V_per_m2": 0.42, "asymmetry": 0.62, "isotope": "73Ge", "quadrupole_coupling_size_MHz": 2.0, "highest_NQR_line_MHz": 0.323}, "O1": {"Vzz_1e21_V_per_m2": 1.72, "asymmetry": 0.78, "isotope": "17O", "quadrupole_coupling_size_MHz": 1.06, "highest_NQR_line_MHz": 0.292}, "O2": {"Vzz_1e21_V_per_m2": 8.91, "asymmetry": 0.03, "isotope": "17O", "quadrupole_coupling_size_MHz": 5.51, "highest_NQR_line_MHz": 1.65}}}, "ground_state": {"method": "r²SCAN", "program": "dft", "energy_above_hull_meV_per_atom": 119, "magnetic_order": "none"}, "notes_on_the_results": {"notes": ["Where the asymmetry is near 1, Vzz's sign and axis say little.", "The remaining notes are on the crystal's structure and ground state.", "The crystal's relaxation began in space group C2/c with 18 atoms in the primitive cell, and ended within 0.03 Å of the higher symmetry of space group Ibam."]}, "run_times": {"this_property": ["r²SCAN single point with electric field gradients (18 atoms, 144 k-points): 13 s on 16 vCPUs (Intel Xeon)."]}}